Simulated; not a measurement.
{"formula": "Bi7Ti4TaO21", "space_group": "C2", "property": "relaxed structure and formation energy", "method": {"name": "r²SCAN", "program": "dft", "known_error": "On oxides and halides in our tests, it missed measured formation enthalpies by 0.07 eV per atom and volumes by 1% on average. Its competing phases and elements may have used any of our builds. Put on one zero, their energies agreed within 0.13 meV per atom in nine of ten, but about one magnetic run in fifty ended in another state."}, "notes": ["A learned potential took the relaxation's first steps, and DFT finished it. No distortion of lower symmetry was looked for, except any that an order of spins or orbitals brings, so the crystal may be unstable against one.", "The values with spin–orbit coupling rest on a further run, with no atom moved. All the others leave it out. In our tests on four compounds of Pb, formation energies lay 0.12 eV per atom below measured enthalpies on average without the coupling, and 0.03 below with it.", "The hull is built from a list of measured and predicted phases of these elements, in the same method. Most of those were relaxed by a learned potential and then loosely by DFT, which in a few left the potential's cell as it was.", "In our tests the cohesive energies of 22 transition metals missed by 0.4 eV per atom on average, and a compound carries its elements' errors in proportion.", "Without spin–orbit coupling, which lowers free atoms of Tl, Pb, Bi and Po, the cohesive energy is too high.", "A label such as Bi1 counts that element's sites, in the structure's order.", "Our list of phases has no other structure of this formula, so none was compared.", "With spin–orbit coupling a gap in r²SCAN is usually too narrow, so it needn't be nearer the real one than the gap without."], "caution": "Some of these results are doubtful; see the notes after them.", "values": {"formation_energy_eV_per_atom": -2.266, "energy_above_hull_meV_per_atom": 0, "cohesive_energy_eV_per_atom": 5.37, "band_gap_eV": 2.9, "gap_is_direct": false, "least_direct_gap_eV": 2.98, "density_g_per_cm3": 8.35, "volume_Å3_per_atom": 13.08, "magnetic_order": "none", "formation_energy_with_spin_orbit_eV_per_atom": -2.162, "band_gap_with_spin_orbit_eV": 2.69, "least_direct_gap_with_spin_orbit_eV": 2.77, "dimensions_of_bonding": 3, "is_polar": true, "nearest_neighbours_Å": {"Ti–O": 1.76, "Ta–O": 1.86, "Bi–O": 2.18}, "neighbours": {"Bi1 and Bi2": "8 O (6 at 2.26 to 2.50 and 2 at 2.95 to 2.98 Å) [2 more O at 3.14 to 3.17 Å]", "Bi3, Bi4, Bi5 and Bi6": "6 O at 2.18 to 2.55 Å", "Bi7": "8 O at 2.25 to 2.62 Å", "Ti1 and Ti2": "6 O at 1.84 to 2.07 Å [TiO₆ octahedron, uneven bonds, angles 82 to 101°]", "Ti3": "6 O (5 at 1.76 to 2.09 and 1 at 2.34 Å) [TiO₆ octahedron, uneven bonds, angles 76 to 104°]", "Ti4 and Ti5": "6 O at 1.76 to 2.34 Å [TiO₆ octahedron, uneven bonds, angles 76 to 104°]", "Ta": "6 O at 1.86 to 2.21 Å [TaO₆ octahedron, uneven bonds, angles 79 to 101°]", "O1 and O2": "2 Ti (1 at 1.84 and 1 at 2.07 Å) (160° apart) and 3 Bi (1 at 2.48 and 2 at 2.95 to 2.98 Å)", "O3 and O4": "2 Ti (1 at 1.99 and 1 at 2.34 Å) and 2 Bi at 2.26 to 2.40 Å", "O5 and O6": "2 Ti at 1.94 to 2.09 Å (146° apart) and 2 Bi at 2.35 to 2.50 Å", "O7 and O8": "2 Ti at 1.90 to 2.03 Å (155° apart) and 1 Bi at 2.32 Å", "O9, O10 and O16": "1 Ti at 1.76 to 1.78 Å and 2 Bi at 2.50 to 2.55 Å", "O11, O12, O13 and O14": "4 Bi at 2.18 to 2.52 Å", "O15": "1 Ta at 1.86 Å and 2 Bi at 2.53 and 2.55 Å", "O17 and O18": "1 Ta at 1.92 to 2.03 Å, 1 Ti at 1.90 to 2.04 Å (Ta–O–Ti 154°) and 1 Bi at 2.48 to 2.51 Å", "O19 and O20": "1 Ta at 1.94 to 2.07 Å, 1 Ti at 1.92 to 2.08 Å (Ta–O–Ti 147°) and 2 Bi at 2.53 to 2.62 Å", "O21": "1 Ta at 2.21 Å, 2 Bi at 2.25 and 2.32 Å and 1 Ti at 2.30 Å"}, "shortest_distances_of_other_pairs_Å": {"Bi–Ti": 3.19, "Bi–Ta": 3.28, "Bi–Bi": 3.66, "Ti–Ta": 3.83, "Ti–Ti": 3.83}, "lowest_mixture_of_other_formulas": [{"formula": "Bi4Ti3O12", "space_group": "Aea2", "share_of_atoms": 0.576, "formation_energy_eV_per_atom": -2.29, "structure_is_from": "the Materials Project"}, {"formula": "Bi3TiTaO9", "space_group": "P2_1", "share_of_atoms": 0.424, "formation_energy_eV_per_atom": -2.234, "structure_is_by_analogy": true}], "energy_above_that_mixture_meV_per_atom": 0}, "structure": {"cell": {"a": 58.664, "b": 5.464, "c": 5.41, "beta": 95.18}, "sites": [["Bi", "4c", 0.0375, 0, 0.037], ["Bi", "4c", 0.0375, 0.4999, 0.5365], ["Bi", "4c", 0.1199, 0.018, 0.1403], ["Bi", "4c", 0.1197, 0.5211, 0.5939], ["Bi", "4c", 0.1636, 0.021, 0.6825], ["Bi", "4c", 0.1635, 0.5167, 0.1361], ["Bi", "4c", 0.2498, 0.0033, 0.7419], ["Ti", "2a", 0, 0.4553, 0], ["Ti", "2b", 0, 0.9553, 0.5], ["Ti", "4c", 0.0725, 0.4498, 0.0695], ["Ti", "4c", 0.0724, 0.9497, 0.5726], ["Ti", "4c", 0.2119, 0.4516, 0.7147], ["Ta", "4c", 0.2125, 0.948, 0.2142], ["O", "4c", 0.0053, 0.1699, 0.2504], ["O", "4c", 0.0053, 0.67, 0.2599], ["O", "4c", 0.0331, 0.4053, 0.9616], ["O", "4c", 0.0331, 0.9054, 0.6032], ["O", "4c", 0.0624, 0.2025, 0.3346], ["O", "4c", 0.0624, 0.7024, 0.2877], ["O", "4c", 0.0699, 0.1388, 0.8632], ["O", "4c", 0.0699, 0.6388, 0.7737], ["O", "4c", 0.1021, 0.4432, 0.1576], ["O", "4c", 0.1021, 0.9409, 0.5425], ["O", "4c", 0.1417, 0.2429, 0.8997], ["O", "4c", 0.1417, 0.2438, 0.3997], ["O", "4c", 0.1417, 0.7427, 0.8776], ["O", "4c", 0.1416, 0.744, 0.3779], ["O", "4c", 0.1812, 0.9424, 0.1192], ["O", "4c", 0.1821, 0.4369, 0.7471], ["O", "4c", 0.2133, 0.1368, 0.5151], ["O", "4c", 0.2131, 0.6344, 0.4169], ["O", "4c", 0.2217, 0.2109, 1.0027], ["O", "4c", 0.2214, 0.7101, 0.9425], ["O", "4c", 0.2495, 0.9089, 0.3241]], "relaxed_in": "r²SCAN", "before_relaxation": {"source": "a guess, made by putting other elements into another crystal's structure, and relaxing or resizing it with learned potentials", "space_group": "C2", "cell": {"a": 58.788, "b": 5.477, "c": 5.42, "beta": 95.2}, "sites": [["Bi", "4c", 0.0375, 0, 0.0362], ["Bi", "4c", 0.0375, 0.5, 0.5369], ["Bi", "4c", 0.1198, 0.0177, 0.1423], ["Bi", "4c", 0.1198, 0.5187, 0.5938], ["Bi", "4c", 0.1636, 0.0177, 0.6844], ["Bi", "4c", 0.1637, 0.5165, 0.1358], ["Bi", "4c", 0.2499, 0, 0.7432], ["Ti", "2a", 0, 0.4571, 0], ["Ti", "2b", 0, 0.9573, 0.5], ["Ti", "4c", 0.0724, 0.4505, 0.07], ["Ti", "4c", 0.0724, 0.9505, 0.5718], ["Ti", "4c", 0.2121, 0.4483, 0.7159], ["Ta", "4c", 0.2127, 0.9442, 0.2148], ["O", "4c", 0.0053, 0.1697, 0.2504], ["O", "4c", 0.0053, 0.6697, 0.2601], ["O", "4c", 0.033, 0.405, 0.962], ["O", "4c", 0.033, 0.9049, 0.6027], ["O", "4c", 0.0623, 0.2012, 0.332], ["O", "4c", 0.0623, 0.7012, 0.2904], ["O", "4c", 0.0698, 0.1424, 0.8596], ["O", "4c", 0.0698, 0.6425, 0.7776], ["O", "4c", 0.102, 0.4417, 0.1599], ["O", "4c", 0.102, 0.9411, 0.5401], ["O", "4c", 0.142, 0.2398, 0.9025], ["O", "4c", 0.1415, 0.2415, 0.4028], ["O", "4c", 0.1419, 0.7395, 0.8765], ["O", "4c", 0.1415, 0.7422, 0.3767], ["O", "4c", 0.1815, 0.9351, 0.1166], ["O", "4c", 0.1824, 0.4361, 0.7507], ["O", "4c", 0.2133, 0.1359, 0.5114], ["O", "4c", 0.2132, 0.6331, 0.4203], ["O", "4c", 0.2219, 0.2029, 0.9991], ["O", "4c", 0.2218, 0.7021, 0.9467], ["O", "4c", 0.2495, 0.9038, 0.3224]]}}, "notes_on_the_results": {"notes": ["Through its 6 to 8 O, each Bi shares faces with 0 to 2 Ti and 0 to 1 Ta, edges with 2 to 6 Bi, 0 to 4 Ti and 0 to 2 Ta, and corners with 2 to 4 Bi, 1 to 2 Ti and 0 to 1 Ta. Through their 6 O, Ti1 and Ti2 each share faces with 2 Bi, edges with 4 Bi, and corners with 2 Bi and 6 Ti (Ti–O–Ti 155 to 160°). Through their 6 O, Ti3 and Ti4 each share a face with 1 Bi, edges with 2 Bi, and corners with 3 Bi and 5 Ti (Ti–O–Ti 146 to 155°). Through its 6 O, Ti5 shares a face with 1 Bi, edges with 2 Bi, and corners with 3 Bi and 5 Ta. Through its 6 O, Ta shares a face with 1 Bi, edges with 2 Bi, and corners with 3 Bi and 5 Ti.", "The formation energy is relative to rhombohedral Bi, ω-Ti (lower in r²SCAN than its usual form), bcc Ta and O₂ molecules.", "The relaxed crystal is itself among the listed phases, one built by analogy with a form of Bi₇Ti₄NbO₂₁.", "No moments survive from a start with parallel spins.", "The band gap is indirect, from a point near k = (0.27, 0, −0.27) to the zone-boundary point k = (1, 0, 0). The least direct gap lies at the zone-boundary point k = (1, 0, 0). Here k is in the reciprocal axes of the conventional cell.", "Its band edges weren't searched for again with spin–orbit coupling, so its gap with that may be too wide.", "Without spin–orbit coupling, a wide gap in r²SCAN of an oxide of Bi is typically within about 10% of the measured edge of absorption."]}, "run_times": {"relaxation_and_ground_state": ["The learned potential PET-MAD, first guess at the structure, which DFT may not use (66 atoms): 24 s on 4 vCPUs (AMD EPYC).", "r²SCAN single point, 3 runs (66 atoms): from 13 s (20 k-points) to 47 s (49 k-points) on 16 vCPUs, summing to 1.8 min.", "r²SCAN relaxation (66 atoms, 25 k-points, 10 steps): 70 s on 16 vCPUs (AMD EPYC).", "r²SCAN single point with band energies, 2 runs (66 atoms, 25 k-points): 3.0 min (bands at 43 k-points) and 3.6 min (bands at 48 k-points) on 16 vCPUs.", "r²SCAN+SOC single point with band energies (66 atoms, 20 k-points, bands at 12 k-points): 2.3 min on 16 vCPUs (AMD EPYC).", "Together these used 3.2 vCPU-hours."]}}